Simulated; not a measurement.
{"formula": "Ag2HfF6", "space_group": "P2_1/c", "property": "refractive index and optical absorption", "method": {"name": "r²SCAN by independent particles, moved to HSE06's gap, without excitons, local fields, phonons or spin–orbit coupling", "program": "dft", "known_error": "In our tests on 54 crystals with direct gaps over 1.2 eV, it missed the refractive index measured below the gap by 3% on average, while Abbe numbers were about a quarter too high, and absorption near the edge was often only half the measured."}, "notes": ["The onsets rest on HSE06's gap, which is too narrow in such halides, and leave out excitons, which lower a real edge and so take back part of that error. In our tests on five, that gap lay from 1.5 eV under the measured edge of absorption to 0.3 above it.", "The remaining notes are on the crystal's structure and ground state.", "r²SCAN puts Cu's and Ag's filled d levels too high, so such a compound's gap is typically 1 to 2 eV too narrow, and can close."], "caution": "Some of these results are doubtful; see the notes after them.", "structure": {"cell": {"a": 5.907, "b": 6.039, "c": 9.673, "beta": 118.43}, "sites": [["Ag", "4e", 0.3221, 0.0718, 0.7689], ["Hf", "2a", 0, 0, 0], ["F", "4e", 0.0386, 0.1036, 0.2068], ["F", "4e", 0.2427, 0.7522, 0.6068], ["F", "4e", 0.3122, 0.1788, 0.04]], "relaxed_in": "r²SCAN", "starting_structure": "a calculated one from the Alexandria database"}, "values": {"refractive_index_at_long_wavelengths": 1.53, "electronic_permittivity": 2.35, "refractive_index_at_589_nm": 1.55, "refractive_index_at_589_nm_by_polarisation": {"along b": 1.54, "along c": 1.54, "perpendicular to the bc plane": 1.55}, "birefringence_at_long_wavelengths": 0.013, "birefringence_at_589_nm": 0.014, "abbe_number": 63, "onset_of_direct_absorption_at_1_per_μm_eV": 5.22, "onset_above_band_gap_eV": 0.81, "onset_of_direct_absorption_at_10_per_μm_eV": 7.44, "direct_absorption_at_589_nm_per_μm": 0, "efficiency_of_an_ideal_solar_cell_0.5_μm_thick_by_direct_absorption_percent": 0.0}, "ground_state": {"method": "r²SCAN", "program": "dft", "energy_above_hull_meV_per_atom": 74, "magnetic_order": "none"}, "notes_on_the_results": {"notes": ["Every transition is moved up by 1.54 eV, which makes the least direct gap 4.45 eV, as in HSE06. The band gap in HSE06 is 4.41 eV, and without phonons nothing is absorbed between the two.", "The transition across r²SCAN's least direct gap, at Γ, is forbidden or nearly so: its Kane energy 2|p|²/m is under 0.01 eV. The first transition at that point whose mean Kane energy is 1 eV or more lies 3.01 eV higher.", "Direct absorption that is under 1 per μm, but can still matter in a thick piece, begins at the least direct gap of 4.45 eV.", "Some polarisation reaches 1 per μm at 5.14 eV, and at 5.30 eV all of them do, a spread of 0.16 eV. The first polarisation lies nearly perpendicular to the bc plane and the last nearly perpendicular to the ab plane, 73° apart.", "Up to 11 eV, the mean ε₂, smoothed by 0.1 eV, has peaks of 0.90 at 8.2 eV and 4.0 at 10.8 eV.", "Spin–orbit coupling, which is left out, narrows the least direct gap by 0.09 eV, and may move the onsets by as much.", "The remaining notes are on the crystal's structure and ground state.", "The crystal lies 74 meV per atom above another structure of this formula, one built by analogy with a form of K₂HfF₆, in space group C2/c."]}, "run_times": {"this_property": ["HSE06 single point with band energies (18 atoms, 36 k-points, bands at 7 k-points): 31 s on 16 vCPUs (AMD EPYC).", "r²SCAN single point with independent-particle optics (18 atoms, 60 k-points, 178 bands, k·p interpolation between the k-points): 60 s on 4 vCPUs (AMD EPYC).", "r²SCAN single point with independent-particle optics (18 atoms, 60 k-points, 1 k-point for the optics, 41 empty bands): 21 s on 4 vCPUs (AMD EPYC).", "Together these used 14 vCPU-minutes."]}}